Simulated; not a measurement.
{"title": "Selective deposition: a molecule's loss from a full layer of SiMe₂Cl₂ [dichlorodimethylsilane] on bare TiN(100), by heat", "notation": "A star marks what is bound to the surface. Where an atom or a bond is called the face's, it may be the layer's.", "scope": "Only a few sorts of loss were searched, and “the by-product” is whatever leaves the layer. The molecule's going back as it came isn't among them. What a scission leaves on the metal wasn't followed further.", "series": [{"series": "Selective deposition: a molecule's loss from a layer of SiMe₂Cl₂ [dichlorodimethylsilane] on each surface, by heat", "what_changes": "the surface"}, {"series": "Selective deposition: a molecule's loss from a layer of each inhibitor on bare TiN(100), by heat", "what_changes": "the inhibitor"}], "method": {"slab": "The slab was cut from the bulk crystal, with 4 atomic layers. The lowest 2 are held at the bulk's places. Its pattern was then repeated in a wider cell. It carries a layer of SiC₂H₆Cl and Cl from SiMe₂Cl₂, held by Si–N and Cl–Ti bonds (SiMe₂Cl₂ → SiC₂H₆Cl* + Cl*), with 3 in the cell, or 1.7 per nm². Learned potentials proposed that packing, and it's full by our own criterion. For each sort of loss up to three molecules were tried, from the half that the potential finds better held (or the nearest pairs, for a disulfide), and the easiest is given. A weaker one may go sooner, and the last ones later. For this record DFT relaxed all but the 80 held atoms of the slab's 193 (Ti₈₀Si₃C₆H₁₈N₈₀Cl₆), in a periodic cell of 13.36 by 13.36 Å at 90° (1.78 nm²) that is 25 Å high.", "dft": "Plane-wave PAW DFT, with a cutoff of 510 eV (around which the plane waves fade out), a 2×2 mesh of k-points shifted from Γ by 0.5 and 0.5 of a step, Gaussian smearing of 0.2 eV and a dipole correction. Structures were converged on r²SCAN+rVV10's own forces, to 0.03 eV/Å unless a doubt says otherwise, by our optimiser, in which a learned potential only chooses the next point. Each energy is then a single point with a search for lower electronic states, magnetic ones included. The values in optB88-vdW, rev-vdW-DF2 and RPBE are such single points on r²SCAN+rVV10's structures, and not those methods' own minima or saddles. RPBE has no dispersion term, so can put a state that dispersion binds, as it does a large adsorbed molecule, far too high.", "search_for_reactions": "The sorts of reaction were chosen by rule, from the molecule's groups and the face's sites. Each was searched with the potential PET-MAD (PET-MAD-S 1.6, learned from r²SCAN without spin), with D3(BJ) added, from many conformers at a few sites of each kind, by climbing from half-made bonds and by driving them. DFT followed the likeliest paths of the likeliest sorts, going by their tops and by how firmly their products are held. A product is its own path's, and a lower one may lie at another site. A saddle has a negative curvature in DFT, and was followed down on both sides. No barrier was searched for between the layer and a path's own start. A lower path, or another reaction altogether, may exist.", "warnings": "The optimiser's points go through the program's interface for dynamics, which can warn of a trajectory's energy whenever the search jumps to an unrelated structure. A real change of electronic state at a given structure shows against its single point, and is then listed as a doubt.", "states": "All of these are r²SCAN+rVV10's, unless a key names another method. An atom's number is its place in the cell, and a bonded neighbour is any atom within about 1.3 times the sum of the covalent radii, which at a saddle can be a mere contact. Energies count from the surface before the step, with any arriving gas far away. An imaginary wavenumber is from DFT's curvature along a direction that the optimiser's model gave, so its size is a lower limit. The dipole is the whole cell's, and is positive where its positive end is on top. Lists of vibrations hold the other atoms still, and so can give a smaller imaginary one. Positions are those of the molecule and the atoms that hold it, with the vacuum along +z."}, "known_errors": ["This method's transition states missed our check against measurements: r²SCAN+rVV10 put 18 of 19, mostly of small molecules on silicon and metals, lower against the gas than experiments do, and was off by 0.38 eV on average (76% of their mean size, or 3.7 decades in a rate at 250 °C), and rev-vdW-DF2 by 0.30 eV (59%). A second check judged r²SCAN+rVV10's mean errors by pass marks that we fixed beforehand. Its measurements are mostly of small molecules, and its desorptions mostly of weakly bound ones, near 200 K. The 55 free-energy barriers to desorption from metals were 22% off, mostly too high, which passes, but is no better than guessing one value for all (rev-vdW-DF2 was 30% off, mostly too low, and misses). Without Au and Ag r²SCAN+rVV10's error is 32%, which would miss. The 31 on bare oxides and graphite were 18% off, which passes (rev-vdW-DF2 was 29% off, and misses). The 20 prefactors of desorption were 1.5 decades off, mostly too high, which only just passes, but is no better than guessing one value for all. The 16 free-energy barriers to a first reaction on metals were 26% off, mostly too low, which misses (rev-vdW-DF2 was 26% off, mostly too low, and misses). The 14 free-energy barriers to a layer's decomposition on metals were 51% off, mostly too high, which misses, and is no better than guessing one value for all (rev-vdW-DF2 was 50% off, and misses). The worst was four times too high, in a perfect layer that left its fragments no free site, and 3 more layers gave no value. The 10 chances that a precursor reacts at a collision were 4.2 decades off, too high in 8, which misses, and is no better than guessing one value for all (rev-vdW-DF2 was 4.0 decades off, too high in 8, and misses). About half of those references are our estimates from the dose that saturates a face, whereas the calculation is for its best site. The 12 chances that H₂ or CH₄ reacts at a collision with a metal were 1.6 decades off, too high in 12, which passes (rev-vdW-DF2 was 1.0 decades off, too high in 10, and passes). The 43 full layers' densities were 27% off, which misses. On metals the outcome was right for 42 of 43 molecules that react on heating, and 18 of 27 that leave whole, which misses. Another 5 of its slowest cases hadn't ended. No rate was checked for a precursor of Mo, Ru or Hf, on a native oxide, or for any precursor on a layer.", "Outside the rates, energies are electronic ones, extrapolated to no smearing, with no zero-point, thermal or entropy terms and no spin–orbit coupling. They hold for this slab and coverage, and the slab's size wasn't varied for this case.", "The layer is one small, perfect patch, and its neighbours' rearranging adds noise to every energy. A molecule beside a gap, a step or an earlier loss may go much sooner. One that has made further bonds to the face or to its neighbours, which this layer leaves out, may go much later.", "These are calculated steps on ideal slabs, and no forecast of whether or where a film grows, even where the methods agree. A rule that we built on such steps called 22 of 50 published cases of selective deposition rightly (44%), where always saying “no selectivity” gets 25."], "doubts": ["Only the scission of one of each molecule's Si–C bonds was searched. Its other bonds may part far sooner.", "Some of these results are doubtful; see the notes after them."], "reactions": [{"sort": "Si–C scission", "equation": "C₂H₆ClSi* → CH₃* + CH₃ClSi*", "reacting_bonds": {"where_the_path's_search_began": "with the C brought to a Ti atom bonded to five N, for the first molecule that was tried", "bonds_to_break": ["Si183–C184"], "pairs_that_the_search_drew_together": ["C184–Ti122"]}, "outcome": "One saddle was found on the path.", "values": [{"quantity": "energy of the highest saddle, from the surface before it", "eV": {"r²SCAN+rVV10": 1.72, "optB88-vdW": 1.77, "rev-vdW-DF2": 1.74, "RPBE": 2.02}, "agreement": "The slab's 3 methods with dispersion agree on the sign, and span 0.05 eV, or 3% of r²SCAN+rVV10's value. RPBE, without dispersion, has the same sign as r²SCAN+rVV10."}, {"quantity": "reaction energy with all the products on the surface, from the surface before it", "eV": {"r²SCAN+rVV10": 1.3, "optB88-vdW": 1.33, "rev-vdW-DF2": 1.36, "RPBE": 1.6}, "agreement": "The slab's 3 methods with dispersion agree on the sign, and span 0.06 eV, or 5% of r²SCAN+rVV10's value. RPBE, without dispersion, has the same sign as r²SCAN+rVV10."}], "states": [{"state": "the path's start", "is": "a minimum", "energy_eV": 0.0, "lengths_Å": {"Si183–C184": 1.87, "C184–Ti122": 3.91}}, {"state": "the saddle", "is": "a saddle", "energy_eV": 1.72, "lengths_Å": {"Si183–C184": 2.53, "C184–Ti122": 3.87}, "imaginary_wavenumber_per_cm": 278, "bonded_neighbours_Å": {"Ti122": "N102 2.01, N157 2.01, N143 2.08, N151 2.14, N152 2.22", "Si183": "N152 1.77, C188 1.88, Cl192 2.19, Ti134 2.57", "C184": "H185 1.09, H186 1.10, H187 1.10, Ti138 2.27"}, "bader_charges_e": {"Ti122": 1.83, "Si183": 2.06, "C184": -0.52}, "work_function_eV": 3.91, "dipole_e_Å": -1.4, "other_bonds_since_the_reactants": "Ti134–Si183 and Ti138–C184 formed"}, {"state": "the path's end", "is": "a minimum", "energy_eV": 1.3, "lengths_Å": {"Si183–C184": 3.35, "C184–Ti122": 4.1}, "bonded_neighbours_Å": {"Ti122": "N102 2.01, N157 2.03, N143 2.08, N151 2.16, N152 2.20", "Si183": "N152 1.84, C188 1.87, Cl192 2.17, Ti134 2.42", "C184": "H185 1.09, H187 1.10, H186 1.10, Ti138 2.16"}, "bader_charges_e": {"Ti122": 1.84, "Si183": 1.83, "C184": -0.41}, "work_function_eV": 3.98, "dipole_e_Å": -1.47, "other_bonds_since_the_reactants": "Ti134–Si183 and Ti138–C184 formed"}], "vibrations_at_its_top": {"method": "r²SCAN+rVV10, harmonic, with imaginary wavenumbers written as negative", "moving_atoms": "CH3Si", "zero_point_energy_less_the_reactants_eV": -0.06, "wavenumbers_per_cm": [3125, 3062, 2970, 1438, 1427, 1179, 643, 584, 511, 440, 359, 309, 265, 200, -256]}, "positions_Å": {"the saddle": "N102 2.66 1.34 10.23; Ti122 2.66 1.20 12.24; Ti134 1.26 4.04 12.33; Ti138 5.40 2.69 12.43; N143 4.67 0.65 12.32; N151 0.67 1.99 12.33; N152 3.37 3.30 12.39; N157 1.98 -0.69 12.36; Si183 2.99 3.40 14.11; C184 5.31 2.58 14.70; H185 4.85 2.93 15.62; H186 5.43 1.50 14.81; H187 6.29 3.07 14.71; C188 2.51 1.87 15.08; Cl192 3.82 5.24 14.96", "the path's end": "N102 2.67 1.34 10.24; Ti122 2.69 1.23 12.25; Ti134 1.20 4.05 12.27; Ti138 5.44 2.67 12.53; N143 4.69 0.66 12.33; N151 0.67 1.99 12.32; N152 3.35 3.31 12.52; N157 1.99 -0.67 12.36; Si183 2.60 3.55 14.18; C184 5.75 2.51 14.66; H185 5.01 2.94 15.32; H186 5.85 1.46 14.94; H187 6.69 3.02 14.90; C188 2.67 2.00 15.23; Cl192 3.81 5.17 14.97"}}], "rates": {"about": "Rates are by transition-state theory, from each named method's energies on r²SCAN+rVV10's structures, with a value for each temperature. The spread is the range of the methods' logarithms. rev-vdW-DF2 and optB88-vdW are close kin, so their agreement shows little. Gases are ideal, with their translation, rigid rotation, symmetry number and spin. Calculated vibrations are r²SCAN+rVV10's harmonic ones, of the whole molecule and of the surface's light atoms that it engages. A small imaginary one counts as real, and any under 50 cm⁻¹ is raised to that. Estimated vibrations come from a rule of ours, which turns a gas's rigid motions into soft vibrations and is fitted to calculated ones, so their prefactors are only typical ones. On 919 calculated states, most of them outside that fit, it misses the free energy's thermal part by 12% on average (about 13-fold in a rate at 280 °C), and by far more with bulky ligands, so it's shifted to match a like calculated state where there is one. “At once” marks a constant over kT/h, about 10¹³ s⁻¹, where this theory fails and no spread is given. A reaction's rate is how fast an unreacted site is converted for good, if that were its only reaction. A product can fall back until its by-product leaves, or until a further step uses it up, which is assumed to take a second. Only the time that a site spends unreacted is counted, so a rate can exceed that step's. Tunnelling, other conformers and a weakly bound molecule's free gliding are left out, so the spread isn't the whole error. These are single steps on an ideal face, and not rates of growth.", "celsius": [150, 250, 350, 450], "reactions": [{"equation": "C₂H₆ClSi* → CH₃* + CH₃ClSi*", "note": "By r²SCAN+rVV10 at 150 °C its product mostly falls back, so its rate rests on the assumed further step, and would be higher if that is quicker, as when its parts move apart on the metal or one of them desorbs.", "vibrations": "calculated and estimated", "over_its_transition_state": {"log10_prefactor_per_second_at_250_C": 13.2, "arrhenius_activation_energy_eV_at_250_C": {"r²SCAN+rVV10": 1.69, "rev-vdW-DF2": 1.71, "optB88-vdW": 1.74}, "log10_rate_constant_per_second": {"r²SCAN+rVV10": [-7.0, -3.1, -0.5, 1.4], "rev-vdW-DF2": [-7.2, -3.3, -0.6, 1.3], "optB88-vdW": [-7.5, -3.5, -0.8, 1.1], "spread": [0.5, 0.4, 0.3, 0.3]}}, "log10_reverse_rate_constant_per_second": {"r²SCAN+rVV10": [7.9, 8.9, 9.7, 10.2], "rev-vdW-DF2": [8.4, 9.4, 10.0, 10.5], "optB88-vdW": [7.7, 8.8, 9.6, 10.1], "spread": [0.7, 0.6, 0.4, 0.4]}, "log10_rate_of_first_reaching_its_product_per_site_per_second": {"r²SCAN+rVV10": [-7.0, -3.1, -0.5, 1.4], "rev-vdW-DF2": [-7.2, -3.3, -0.6, 1.3], "optB88-vdW": [-7.5, -3.5, -0.8, 1.1], "spread": [0.5, 0.4, 0.3, 0.3]}, "log10_rate_per_site_per_second": {"r²SCAN+rVV10": [-14.8, -12.0, -10.1, -8.8], "rev-vdW-DF2": [-15.6, -12.7, -10.7, -9.2], "optB88-vdW": [-15.2, -12.4, -10.4, -9.0], "spread": [0.8, 0.7, 0.6, 0.4]}}]}, "notes_on_the_results": {"doubts": ["In C₂H₆ClSi* → CH₃* + CH₃ClSi* nothing was followed to the gas. Its products lie where the path ended, which may be far above their lowest places. So the molecule may decompose nearly as fast as it crosses that top."]}, "run_times": ["r²SCAN+rVV10 relaxation, with the learned potential PET-MAD choosing the steps (193 atoms): 622 s on 16 vCPUs (Intel Xeon).", "r²SCAN+rVV10 single point, with a search for lower electronic states, 4 runs (193 atoms): 1,137 to 3,220 s each on 16 vCPUs (AMD EPYC, Intel Xeon).", "search for the step's paths with the learned potential PET-MAD and D3(BJ) (193 atoms): 3,717 s on 32 vCPUs (Intel Xeon).", "r²SCAN+rVV10 search for saddles and their ends in the DFT code, with the learned potential PET-MAD choosing the steps (193 atoms): 2,753 s on 16 vCPUs (Intel Xeon).", "rev-vdW-DF2 single point, with a search for lower electronic states (193 atoms): 1,304 s on 16 vCPUs (Intel Xeon).", "optB88-vdW single point, with a search for lower electronic states (193 atoms): 533 s on 16 vCPUs (AMD EPYC).", "RPBE single point, with a search for lower electronic states (193 atoms): 349 s on 16 vCPUs (AMD EPYC).", "rev-vdW-DF2 single points on 2 structures in the DFT code, with a search for lower electronic states (193 atoms): 1,447 s on 16 vCPUs (Intel Xeon).", "optB88-vdW single points on 2 structures in the DFT code, with a search for lower electronic states (193 atoms): 790 s on 16 vCPUs (AMD EPYC).", "RPBE single points on 2 structures in the DFT code, with a search for lower electronic states (193 atoms): 3,066 s on 16 vCPUs (Intel Xeon).", "r²SCAN+rVV10 force constants by finite differences in the DFT code, 2 runs (193 atoms): 5,995 to 6,677 s each on 16 vCPUs (Intel Xeon)."]}